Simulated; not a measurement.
{"formula": "Nb2RuZn3", "space_group": "P6_3/mmc", "property": "electric field gradients and quadrupole couplings", "method": {"name": "r²SCAN", "program": "dft", "known_error": "In our tests on 74 crystals, 83 quadrupole couplings of various elements lay typically 10% from the measured ones, and within 25% four times in five, though small ones can be far off."}, "notes": ["The gradients are for atoms at rest. Vzz is the tensor's principal value of largest size. A coupling is the size of eQVzz/h, for the isotope's tabulated quadrupole moment Q (Stone, IAEA, INDC(NDS)-0833, 2021)."], "caution": "Some of these results are doubtful; see the notes after them.", "structure": {"cell": {"a": 4.941, "c": 8.464}, "sites": [["Nb", "4f", "1/3", "2/3", 0.051], ["Ru", "2a", 0, 0, 0], ["Zn", "6h", 0.8305, 0.661, 0.25]], "relaxed_in": "r²SCAN", "starting_structure": "a calculated one from the Alexandria database"}, "values": {"sites": {"Nb": {"Vzz_1e21_V_per_m2": 7.23, "asymmetry": 0.0, "Vzz_axis": "along c", "isotope": "93Nb", "quadrupole_coupling_size_MHz": 55.9, "highest_NQR_line_MHz": 9.32}, "Ru": {"Vzz_1e21_V_per_m2": 2.82, "asymmetry": 0.0, "isotope": "101Ru", "quadrupole_coupling_size_MHz": 31.4, "highest_NQR_line_MHz": 9.42}, "Zn": {"Vzz_1e21_V_per_m2": -3.29, "asymmetry": 0.55, "isotope": "67Zn", "quadrupole_coupling_size_MHz": 9.71, "highest_NQR_line_MHz": 2.77}}}, "ground_state": {"method": "r²SCAN", "program": "dft", "energy_above_hull_meV_per_atom": 104, "magnetic_order": "none"}, "notes_on_the_results": {"notes": ["By Löwdin's projections, Nb's d orbitals hold 4.53 electrons, and dxy + dx²−y² − (dxz + dyz)/2 − dz² is +0.06, with z along the axis of Vzz. These counts move charge from anions to cations, so they compare only between sites with like neighbours, and to about 0.03 electron. A positive imbalance makes Vzz more positive, but uneven p orbitals, which aren't counted, often outweigh it.", "At Ru and Zn, a coarser mesh of k-points may change the gradient by up to a quarter, or by 0.04 × 10²¹ V/m² where it is small."]}, "run_times": {"this_property": ["r²SCAN single point with electric field gradients (12 atoms, 1,352 k-points): 13 s on 16 vCPUs (Intel Xeon).", "r²SCAN single point with electric field gradients (12 atoms, 600 k-points): 24 s on 4 vCPUs (Intel Xeon).", "r²SCAN single point (12 atoms, 600 k-points): 32 s on 4 vCPUs (Intel Xeon).", "Together these used 7.2 vCPU-minutes."]}}